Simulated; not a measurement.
{"what": "The passage of one Mg atom through monolayer 1T-SnS₂ with no defect.", "series": ["Metals through monolayer 1T-SnS₂ with no defect (the metal changes)", "Mg through openings in monolayer 1T-SnS₂ (the opening changes)", "Mg through sheets with no defect (the sheet changes)"], "method": "Plane-wave PAW DFT in our DFT code, with a smooth cutoff about 330 eV, Gaussian smearing of 0.01 eV, a dipole correction and a search for lower electronic states at each minimum and top. Structures, and every value that names no other method, are from r²SCAN+rVV10 on Γ alone, at its own lattice constant. The values of HSE06+rVV10, rev-vdW-DF2, RPBE are single points at those structures, and not their own minima or saddles. HSE06's rVV10 has our DFT code's own fitted damping. RPBE has no dispersion. Each value under energies includes the change that r²SCAN+rVV10 gave on a Γ-centred 3×3 k-mesh. The periodic cell is neutral, with one guest, and the sheet free-standing, with no substrate, metal film or field. Energies are static, with no zero-point or thermal terms, and with collinear spin and no spin–orbit coupling.", "search": "The learned potential PET-MAD-S 1.6 proposed the structures: it dropped the atom on up to ten spots of each face (or of one, where they're alike) and put it at 16 random places in the sheet, all within 2.4 Å of the cell's middle, and relaxed 11 ways through, of which 1 had its minima relaxed in DFT. The minima and tops given here were then relaxed in r²SCAN+rVV10, with every atom free and the cell fixed, the tops by a climbing elastic band. The atom was also dropped on any of the usual sites that those lacked in r²SCAN+rVV10 itself. The path is the lowest over all those hops, which may be joined through copies by symmetry. Hops that looked far lower than the highest weren't climbed. No path was tried on which the atom stays behind in place of one of the sheet's, so a lower route may exist.", "lab_check": "The barriers are unchecked, as we found no measured one for a metal's passage through a known opening. Against related measurements, mostly on supported sheets or bulk crystals, r²SCAN+rVV10 missed two of our marks. Taking a top under the free atom's energy plus 0.3 eV as passable, it gave 4 of 5 reported outcomes (3 of them inferred with DFT's help), but not the only one that was blocked, Au at bilayer silica. For K on graphene it gave a binding 46% (0.46 eV) stronger, and a height just over 7% lower, than those on graphite, against marks of 25% and 7%. It met our marks on 6 bond lengths in graphene's holes (1.2% off on average; 4 are EXAFS fits of N-doped carbon powders) and on adatoms' sites and magnetism (5 of 6 right, but not Co's site).", "known_errors": "The search can miss a lower path or minimum. A second one, with other random starts and twice the effort, moved 5 of 58 random cases' barriers by over 0.1 eV: one down by 0.4 eV (53%), and four up by 8 to 14%. Another learned potential led DFT to a barrier over 0.1 eV lower in 2 of 27 (by 4 to 5%), and to such a deeper minimum in 1 of 28 (by 7% of its binding). Cells about twice as large moved 10 barriers by 0.05 eV on average (1.5% of their mean, but 45% of the smallest), and their binding energies by up to 7%, though the cases that depend most on the k-mesh weren't among them. In 4 cases VASP, on the same structures, differed by up to 0.02 eV in the barrier (at most 8%) and up to 0.13 eV in the binding energy (29% of that one).", "definitions": "A minimum counts if the guest has pulled none of the sheet's atoms from its place, or else only where no other was found. A landing is the lowest such one that an atom dropped from that side relaxed into, which can lie within the sheet, or at which the proposed paths stopped at over 2.0 Å from the middle on that side, if the way from there has the same top. A barrier is the path's top over that landing, so it leaves out the energy to get away again afterwards. The binding energy is the free atom's and the empty sheet's, less that of the deepest minimum that counts, which needn't lie on the path. A height is over the sheet's middle plane, as that lies about the atom. The solid metal is hcp Mg. An atom is out of its place if it has lost over half of its bonds or, except at a landing, if the guest has taken its site. Such exchanges weren't searched for, and can lie much deeper.", "doubts": ["Some of these results are doubtful; see the notes after them."], "empty_sheet": {"cell": "Sn16S32", "unstrained_lattice_constant_A": 3.655, "faces_are_alike": true, "widest_straight_channel_radius_to_the_nuclei_A": 1.21, "cell_moment_muB": {"r²SCAN+rVV10": 0.0, "HSE06+rVV10": 0.0, "rev-vdW-DF2": 0.0, "RPBE": 0.0}, "highest_filled_and_lowest_empty_level_from_the_upper_vacuum_eV": {"r²SCAN+rVV10": [-7.16, -5.14], "HSE06+rVV10": [-7.49, -4.97]}}, "free_atom_moment_muB": {"r²SCAN+rVV10": 0.0, "HSE06+rVV10": 0.0, "rev-vdW-DF2": 0.0, "RPBE": 0.0}, "energies": {"barrier_from_above_eV": {"r²SCAN+rVV10": 3.43, "HSE06+rVV10": 3.53, "rev-vdW-DF2": 2.88, "RPBE": 2.67}, "binding_energy_eV": {"r²SCAN+rVV10": 2.35, "HSE06+rVV10": 2.16, "rev-vdW-DF2": 2.14, "RPBE": 1.74}, "top_over_the_free_atom_eV": {"r²SCAN+rVV10": 1.09, "HSE06+rVV10": 1.37, "rev-vdW-DF2": 0.74, "RPBE": 0.93}, "deepest_minimum_over_the_solid_metal_eV": {"r²SCAN+rVV10": -0.53}, "top_over_the_solid_metal_eV": {"r²SCAN+rVV10": 2.9}}, "rates": {"about": "log₁₀ of the passages a second of an atom at the upper landing, by Arrhenius's law with an assumed, and not calculated, attempt frequency of 10¹³ per second. It leaves out getting away on the far side, and the atom's leaving by easier ways.", "at_100_C": {"r²SCAN+rVV10": -33.3, "HSE06+rVV10": -34.7, "rev-vdW-DF2": -25.9, "RPBE": -23.1, "spread_in_decades": 11.6}, "at_400_C": {"r²SCAN+rVV10": -12.7, "HSE06+rVV10": -13.4, "rev-vdW-DF2": -8.6, "RPBE": -7.0, "spread_in_decades": 6.4}}, "top_of_the_path": {"nearest_neighbours_A": {"S": [2.41, 2.45, 2.62], "Sn": [2.73, 2.96]}, "guest_hirshfeld_moment_muB": 0.0, "guest_bader_charge_e": 1.67, "sheet_bonds_opened": ["S–Sn from 2.57 to 4.96 Å", "S–Sn from 2.57 to 3.73 Å", "S–Sn from 2.57 to 3.77 Å", "S–Sn from 2.57 to 3.91 Å"], "largest_move_of_a_sheet_atom_A": 2.06, "cell_moment_muB": {"r²SCAN+rVV10": 0.0, "HSE06+rVV10": 0.0, "rev-vdW-DF2": 0.0, "RPBE": 0.0}, "about_the_moments": "On the finer k-mesh r²SCAN+rVV10 gives the cell 0.22 μB, so these moments, and the splitting of any levels, come partly from the coarser one.", "highest_filled_and_lowest_empty_level_from_the_upper_vacuum_eV": {"r²SCAN+rVV10": [-5.35, -4.93], "HSE06+rVV10": [-5.38, -4.75]}, "energy_of_bending_the_sheet_alone_eV": 4.52}, "structures": {"about": "Cartesian positions in Å, from r²SCAN+rVV10, of the guest and of 24 of the sheet's atoms about its way.", "cell": [[14.62, 0.0, 0.0], [-7.31, 12.662, 0.0], [0.0, 0.0, 17.0]], "empty": ["Sn -0.91 1.58 0.00", "S 0.91 0.53 1.46", "S -0.91 -0.53 -1.46", "Sn -2.74 4.75 0.00", "S -0.91 3.69 1.46", "S -2.74 2.64 -1.46", "Sn 0.91 -1.58 0.00", "S 2.74 -2.64 1.46", "S 0.91 -3.69 -1.46", "Sn 2.74 1.58 0.00", "S 4.57 0.53 1.46", "S 2.74 -0.53 -1.46", "Sn 0.91 4.75 0.00", "S 2.74 3.69 1.46", "S 0.91 2.64 -1.46", "Sn 4.57 -1.58 0.00", "S -4.57 -2.64 1.46", "Sn -4.57 1.58 0.00", "S -2.74 0.53 1.46", "S -4.57 -0.53 -1.46", "Sn -0.91 -4.75 0.00", "Sn -2.74 -1.58 0.00", "S -0.91 -2.64 1.46", "S -2.74 -3.69 -1.46"], "top_of_the_path": ["Mg -1.03 0.13 0.19", "Sn -1.20 2.21 1.95", "S 0.74 0.75 1.77", "S -0.92 -0.68 -2.08", "Sn -2.77 4.89 0.44", "S -0.90 4.48 2.34", "S -2.22 2.48 -0.44", "Sn 0.96 -1.92 -0.89", "S 2.51 -2.58 1.06", "S 1.09 -4.04 -2.03", "Sn 2.66 1.67 0.10", "S 4.52 0.45 1.44", "S 2.72 -0.41 -1.64", "Sn 1.00 4.77 0.09", "S 2.84 3.82 1.57", "S 0.79 2.67 -1.18", "Sn 4.54 -1.57 -0.14", "S -4.36 -2.65 1.07", "Sn -4.52 1.58 0.50", "S -2.76 0.42 2.20", "S -4.52 -0.35 -1.50", "Sn -0.90 -4.94 -0.46", "Sn -2.81 -1.97 -0.89", "S -0.93 -2.41 0.81", "S -2.89 -4.04 -2.07"]}, "notes_on_the_results": {"doubts": ["The finer k-mesh moved r²SCAN+rVV10's barrier from 2.97 to 3.43 eV, so it probably depends on the cell's size too."]}, "run_times": ["relaxation with r²SCAN+rVV10 in our DFT code (3 atoms): 7 s on 8 vCPUs (AMD EPYC).", "starting structures, relaxed by the learned potential PET-MAD-S 1.6 (48 atoms): 23 s on 4 vCPUs (AMD EPYC).", "r²SCAN+rVV10 relaxations in our DFT code, with searches for lower electronic states, 7 runs (48 to 49 atoms): 19 to 142 s each on 16 vCPUs (AMD EPYC, AMD EPYC 9755, Intel Xeon).", "a search for resting places and paths, by the learned potential PET-MAD-S 1.6 (49 atoms): 512 s on 8 vCPUs (AMD EPYC).", "r²SCAN+rVV10 climbing elastic band in our DFT code, with a search for lower electronic states at its top, 2 runs (49 atoms): 128 to 302 s each on 16 vCPUs (Intel Xeon).", "single points in our DFT code, with searches for lower electronic states, by r²SCAN+rVV10, rev-vdW-DF2, RPBE, 4 runs (1 to 49 atoms): 33 to 440 s each on 16 vCPUs (AMD EPYC, Intel Xeon).", "HSE06+rVV10 single point in our DFT code, started from r²SCAN+rVV10's, with searches for lower electronic states, 2 runs (49 atoms): 16 to 20 s each on one H100.", "single points in our DFT code, with searches for lower electronic states, by r²SCAN+rVV10 (48 atoms): 40 s on 16 vCPUs (Intel Xeon).", "HSE06+rVV10 single point in our DFT code, started from r²SCAN+rVV10's, with searches for lower electronic states, 2 runs (1 to 48 atoms): 12 to 22 s each on one H200.", "r²SCAN+rVV10 relaxation of the solid metal in our DFT code (2 atoms): 10 s on 8 vCPUs (Intel Xeon)."]}